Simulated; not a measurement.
{"formula": "Li2YBiS4", "space_group": "P2/m", "property": "refractive index and optical absorption", "method": {"name": "r²SCAN by independent particles, moved to HSE06's gap, without excitons, local fields, phonons or spin–orbit coupling", "program": "dft", "known_error": "In our tests on 54 crystals with direct gaps over 1.2 eV, it missed the refractive index measured below the gap by 3% on average, while Abbe numbers were about a quarter too high, and absorption near the edge was often only half the measured."}, "notes": ["If p, d or f levels of Bi form a band edge, spin–orbit coupling mixes them, which can shrink the spread between polarisations.", "The onsets share the error of HSE06's gap. In our tests on 56 compounds of Tl, Pb or Bi, HSE06 without spin–orbit coupling missed the measured gap by 0.5 eV on average, and was usually too wide.", "Coordinates of k are in the reciprocal axes of the conventional cell.", "The remaining notes are on the crystal's structure and ground state.", "Without spin–orbit coupling, the gap in r²SCAN of a compound of Pb, Bi or Po can be far wider than the real one, as it is in PbTe and Bi₂Te₃.", "With spin–orbit coupling a gap in r²SCAN is usually too narrow, so it needn't be nearer the real one than the gap without."], "caution": "Some of these results are doubtful; see the notes after them.", "structure": {"cell": {"a": 6.647, "b": 3.932, "c": 6.859, "beta": 110.25}, "sites": [["Li", "1a", 0, 0, 0], ["Li", "1f", 0, 0.5, 0.5], ["Y", "1e", 0.5, 0.5, 0], ["Bi", "1g", 0.5, 0, 0.5], ["S", "2m", 0.2487, 0, 0.7541], ["S", "2n", 0.2422, 0.5, 0.2394]], "relaxed_in": "r²SCAN", "starting_structure": "a calculated one from the Alexandria database"}, "values": {"refractive_index_at_long_wavelengths": 2.66, "electronic_permittivity": 7.09, "refractive_index_at_589_nm": 2.88, "refractive_index_at_589_nm_by_polarisation": {"nearly perpendicular to the bc plane": 2.77, "along b": 2.93, "at 10° from c": 2.93}, "birefringence_at_long_wavelengths": 0.128, "birefringence_at_589_nm": 0.165, "abbe_number": 9.8, "onset_of_direct_absorption_at_1_per_μm_eV": 3.14, "onset_above_band_gap_eV": 0.5, "onset_of_direct_absorption_at_10_per_μm_eV": 3.65, "direct_absorption_at_589_nm_per_μm": 0, "efficiency_of_an_ideal_solar_cell_0.5_μm_thick_by_direct_absorption_percent": 2.9}, "ground_state": {"method": "r²SCAN", "program": "dft", "energy_above_hull_meV_per_atom": 3, "magnetic_order": "none"}, "notes_on_the_results": {"notes": ["Every transition is moved up by 0.31 eV, which makes the least direct gap 3.01 eV, as in HSE06. The band gap in HSE06 is 2.64 eV, and without phonons nothing is absorbed between the two.", "The transition across r²SCAN's least direct gap, at the zone-boundary point k = (0, 0, 0.5), is allowed: its Kane energy 2|p|²/m is 1.19 eV, as a mean over polarisations.", "Some polarisation reaches 1 per μm at 3.03 eV, and at 3.51 eV all of them do, a spread of 0.47 eV. The first polarisation lies nearly perpendicular to the ab plane and the last along b, 90° apart.", "Up to 10 eV, the mean ε₂, smoothed by 0.1 eV, has peaks of 17 at 4.5 eV and 7.1 at 6.9 eV.", "Sunlight (AM1.5G) offers 4.6 mA/cm² above the band gap of 2.64 eV, of which a film 500 nm thick on a mirror, with no reflection at its front, absorbs 1.3 by direct transitions. With only the radiative loss of a perfect absorber with that gap, a film's efficiency would be 2.9%. With so indirect a gap a real film also absorbs with a phonon's help, as silicon does, and could be far more efficient.", "Spin–orbit coupling, which is left out, narrows the least direct gap by 0.55 eV, and may move the onsets by as much. The Abbe number would be lower, with the edge so near to blue light. A solar cell's efficiency could be far from this one."]}, "run_times": {"this_property": ["HSE06 single point with band energies (8 atoms, 54 k-points, bands at 6 k-points): 9 s on 16 vCPUs (AMD EPYC).", "r²SCAN single point with independent-particle optics (8 atoms, 96 k-points, 24-point k-mesh for the optics, 66 bands, k·p interpolation between the k-points): 31 s on 4 vCPUs (Intel Xeon).", "r²SCAN single point with independent-particle optics (8 atoms, 96 k-points, 1 k-point for the optics, 21 empty bands): 9 s on 4 vCPUs (AMD EPYC).", "Together these used 5.1 vCPU-minutes."]}}